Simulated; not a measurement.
{"formula": "Au7P10I", "space_group": "P-31m", "property": "lattice thermal conductivity", "of": {"temperature_K": 300}, "method": {"name": "the phonons' Boltzmann equation with three-phonon, four-phonon and isotope scattering, and wave-like tunnelling between branches, on forces from r²SCAN", "program": "The DFT code, phono3py 4.13 and FourPhonon 1.3, with our own scripts for the force constants", "known_error": "In our test of r²SCAN near 300 K on 44 crystals that are bonded in three dimensions, it lay typically 13% above single crystals' measured values and 50% above polycrystals', and one in ten was off by a factor of 2."}, "notes": ["The conductivity is a mean over directions, for the perfect lattice as it is at 0 K, whether or not that survives to this temperature.", "The force constants were fitted to the forces in 78 randomly displaced supercells, with Born charges found by perturbation theory with r²SCAN.", "The strongest bonds set the cubic forces' share, which says little of a loosely held atom.", "The carriers' medians are weighted by the heat that each mode carries, and that of the free path needn't be the product of the other two. These medians follow whichever modes still carry the heat, so more scattering can raise them.", "Branches are counted from the lowest at each wavevector.", "The phonons' mesh has 405 wavevectors, and a listed mode's share of the heat is that of all its equivalent wavevectors together. The modes nearest Γ also stand for the longer waves that the mesh misses, so their shares, and those of the lowest frequencies, depend on the mesh. The four-phonon rates are sampled at random, so the lifetime and share of a mode that is scattered mostly that way can be far off.", "Tunnelling between branches is in the conductivity, and is left out of the shares of the heat and of the medians.", "An element's sites are numbered in the order in which the structure lists them.", "Wavevectors q are in the reciprocal axes of the conventional cell.", "The values leave out spin–orbit coupling.", "The remaining notes are on the crystal's structure and ground state.", "With spin–orbit coupling a gap in r²SCAN is usually too narrow, so it needn't be nearer the real one than the gap without."], "caution": "Some of these results are doubtful; see the notes after them.", "structure": {"cell": {"a": 6.236, "c": 11.148}, "sites": [["Au", "2c", "1/3", "2/3", 0], ["Au", "2e", 0, 0, 0.2782], ["Au", "3g", 0.5, 0, 0.5], ["P", "4h", "1/3", "2/3", 0.2079], ["P", "6k", 0.375, 0, 0.301], ["I", "1a", 0, 0, 0]], "relaxed_in": "r²SCAN", "starting_structure": "a measured one from the Crystallography Open Database"}, "values": {"conductivity_W_per_m_K": 3.2, "conductivity_by_axis_W_per_m_K": {"a": 2.6, "b": 2.6, "c": 4.3}, "isotopically_pure_conductivity_W_per_m_K": 3.2, "conductivity_in_100_nm_grains_W_per_m_K": 2.3, "conductivity_by_axis_within_one_100_nm_grain_W_per_m_K": {"a": 1.7, "b": 1.7, "c": 3.3}, "frequency_below_which_heat_is_carried_in_100_nm_grains_cm-1": {"50%": 89, "90%": 247}, "percent_of_heat_by_the_lowest_three_branches_in_100_nm_grains": 20, "lattice_thermal_diffusivity_mm2_per_s": 1.8, "isochoric_heat_capacity_MJ_per_m3_K": 1.74, "heat_carriers": {"median_free_path_nm": 19, "median_speed_km_per_s": 1.6, "median_lifetime_ps": 13, "percent_of_heat_capacity_that_carries_half_the_heat": 2.4}, "frequency_below_which_heat_is_carried_cm-1": {"50%": 54, "90%": 223}, "percent_of_heat_by_frequency_cm-1": {"0 to 50": 47, "50 to 100": 19, "100 to 150": 10, "150 to 200": 12, "200 to 250": 5, "250 to 300": 2, "300 to 350": 2, "over 350": 4}, "percent_of_heat_by_branch": {"1": 23, "2": 12, "3": 2, "4": 2, "5": 3, "6": 1, "7 to 54": 58}, "modes_that_carry_the_most_heat": [{"branch": 1, "at": "q = (1/9, 0, 1/5)", "equivalent_wavevectors": 12, "frequency_cm-1": 19, "speed_km_per_s": 2.1, "lifetime_ps": 84, "percent_of_heat": 6.2}, {"branch": 1, "at": "q = (1/9, 0, 0)", "equivalent_wavevectors": 6, "frequency_cm-1": 11, "speed_km_per_s": 1.6, "lifetime_ps": 240, "percent_of_heat": 6.0}, {"branch": 2, "at": "q = (1/9, 0, 0)", "equivalent_wavevectors": 6, "frequency_cm-1": 16, "speed_km_per_s": 2.2, "lifetime_ps": 82, "percent_of_heat": 3.9}, {"branch": 1, "at": "q = (1/9, 0, 2/5)", "equivalent_wavevectors": 12, "frequency_cm-1": 25, "speed_km_per_s": 2.0, "lifetime_ps": 72, "percent_of_heat": 3.6}, {"branch": 2, "at": "q = (1/9, 0, 1/5)", "equivalent_wavevectors": 12, "frequency_cm-1": 25, "speed_km_per_s": 2.2, "lifetime_ps": 44, "percent_of_heat": 3.5}, {"branch": 1, "at": "q = (1/9, 1/9, 0)", "equivalent_wavevectors": 6, "frequency_cm-1": 19, "speed_km_per_s": 1.6, "lifetime_ps": 110, "percent_of_heat": 2.1}, {"branch": 5, "at": "q = (1/9, 0, 1/5)", "equivalent_wavevectors": 12, "frequency_cm-1": 35, "speed_km_per_s": 2.8, "lifetime_ps": 14, "percent_of_heat": 1.8}, {"branch": 1, "at": "q = (0, 0, 1/5)", "equivalent_wavevectors": 2, "frequency_cm-1": 10, "speed_km_per_s": 1.6, "lifetime_ps": 180, "percent_of_heat": 1.4}], "heat_capacity_weighted_anharmonic_linewidth_percent_of_frequency": 1.5, "cubic_forces_at_classical_thermal_displacements_percent_of_harmonic": 17, "four_phonon_percent_of_heat_carrying_phonons_scattering": 27, "tunnelling_percent_of_conductivity": 4}, "ground_state": {"method": "r²SCAN", "program": "dft", "energy_above_hull_meV_per_atom": 0, "magnetic_order": "none"}, "notes_on_the_results": {"notes": ["The conductivity would be 88% higher without four-phonon scattering, and unchanged in the relaxation-time approximation. The rise without four-phonon scattering is more than those collisions' share suggests, partly since it rests on modes with little other scattering, which are sampled coarsely.", "Our own correction for the longest sound waves, which phono3py's mesh samples poorly, gives 10% of the conductivity.", "The grains' walls are taken to scatter every phonon. The conductivity in grains includes 0.11 W/(m K) of tunnelling, which was calculated again with the walls' scattering added to the modes' widths. The values by axis within one grain include tunnelling.", "Tunnelling isn't calculated again for the mean values without four-phonon scattering and with one isotope of each element, but is held at 0.11 W/(m K).", "By the fitted force constants, the lowest optical mode at Γ is 34 cm⁻¹, moving the atoms mostly perpendicular to c, with 97% of its kinetic energy on Au (92% on Au1); and the lowest mode of the waves that double the cell, at A, is 22 cm⁻¹, moving the atoms mostly perpendicular to c, with 80% of its kinetic energy on Au (47% on Au3 and 32% on Au2) and 20% on P (13% on P2). Under 40 cm⁻¹ the fit can be off by tens of cm⁻¹, and can hide a weak instability. A mode can be low because its atoms are heavy, so these shares needn't show which atom is held most loosely.", "A separate calculation of its harmonic spectrum, by frozen waves, found no imaginary mode at its own wavevectors.", "The remaining notes are on the crystal's structure and ground state.", "In our tests on compounds of Rh, Ir, Pd, Pt or Au with oxygen or a halogen, so narrow a gap in r²SCAN was typically 45 to 65% narrower than HSE06's, which may itself be too wide."]}, "run_times": {"this_property": ["Drawing of randomly displaced supercells: 2 s on 4 vCPUs (Intel Xeon).", "r²SCAN single point, 82 runs: from 10 s (54 atoms, 2×2×2 k-mesh) to 43 s (90 atoms, 2×2×2 k-mesh) on 16 vCPUs, summing to 33 min.", "r²SCAN DFPT permittivity and Born charges with their ground state (18 atoms, 75 k-points, 196-point k-mesh for the density and further k-points of its own for the field's response): 2.3 min on 16 vCPUs (AMD EPYC).", "phono3py and FourPhonon, phonon Boltzmann transport with three-phonon scattering and randomly sampled four-phonon processes, after a fit of force constants to given forces (18 atoms, 405 three-phonon q-points): 3.7 min on 16 vCPUs (AMD EPYC).", "Together these used 10 vCPU-hours."]}}